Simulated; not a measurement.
{"formula": "AgTeO2(NO3)", "space_group": "Pbcn", "property": "refractive index and optical absorption", "method": {"name": "r²SCAN by independent particles, moved to HSE06's gap, without excitons, local fields, phonons or spin–orbit coupling", "program": "dft", "known_error": "In our tests on 54 crystals with direct gaps over 1.2 eV, it missed the refractive index measured below the gap by 3% on average, while Abbe numbers were about a quarter too high, and absorption near the edge was often only half the measured."}, "notes": ["If p, d or f levels of Te form a band edge, spin–orbit coupling mixes them, which can brighten a weak or forbidden transition, though not one that parity forbids.", "The onsets share the error of HSE06's gap. In our tests on 80 compounds of Cu or Ag, HSE06 missed the measured gap by 0.35 eV on average, and was usually too narrow.", "Coordinates of k are in the reciprocal axes of the conventional cell.", "The remaining notes are on the crystal's structure and ground state.", "r²SCAN puts Cu's and Ag's filled d levels too high, so such a compound's gap is typically 0.8 to 1.5 eV too narrow, and can close."], "caution": "Some of these results are doubtful; see the notes after them.", "values": {"refractive_index_at_long_wavelengths": 2.0, "electronic_permittivity": 4.0, "refractive_index_at_589_nm": 2.06, "refractive_index_at_589_nm_by_polarisation": {"along a": 2.07, "along b": 2.04, "along c": 2.08}, "birefringence_at_long_wavelengths": 0.033, "birefringence_at_589_nm": 0.033, "abbe_number": 21, "onset_of_direct_absorption_at_1_per_μm_eV": 3.96, "onset_above_band_gap_eV": 0.34, "onset_of_direct_absorption_at_10_per_μm_eV": 4.24, "direct_absorption_at_589_nm_per_μm": 0, "efficiency_of_an_ideal_solar_cell_0.5_μm_thick_by_direct_absorption_percent": 0.1}, "structure": {"cell": {"a": 5.561, "b": 14.187, "c": 5.316}, "sites": [["Ag", "4c", 0, 0.1168, 0.25], ["N", "4c", 0, 0.7567, 0.25], ["Te", "4c", 0, 0.4381, 0.25], ["O", "4c", 0, 0.846, 0.25], ["O", "8d", 0.144, 0.2864, 0.6113], ["O", "8d", 0.2056, 0.4772, 0.9369]], "relaxed_in": "r²SCAN", "starting_structure": "a measured one from the Crystallography Open Database"}, "ground_state": {"method": "r²SCAN", "program": "dft", "energy_above_hull_meV_per_atom": 15, "magnetic_order": "none"}, "notes_on_the_results": {"notes": ["Every transition is moved up by 1.15 eV, which makes the least direct gap 3.62 eV, as in HSE06. That is also its band gap.", "The transition across r²SCAN's least direct gap, at a point near k = (0.48, 0.08, 0), is forbidden or nearly so: its Kane energy 2|p|²/m is under 0.01 eV. The first transition at that point whose mean Kane energy is 1 eV or more lies 1.13 eV higher.", "Direct absorption that is under 1 per μm, but can still matter in a thick piece, begins at the least direct gap of 3.62 eV.", "The polarisations' onsets lie close together: their spread, from where one reaches 1 per μm to where all do, is 0.02 eV.", "Up to 11 eV, the mean ε₂, smoothed, has peaks of 2.9 at 4.6 eV and 5.2 at 7.1 eV.", "Spin–orbit coupling, which is left out, narrows the least direct gap by 0.07 eV, and may move the onsets by as much."]}, "run_times": {"this_property": ["HSE06 single point with band energies (32 atoms, 24 k-points, bands at 2 k-points): 49 s on 16 vCPUs (AMD EPYC).", "r²SCAN single point with independent-particle optics, 2 runs (32 atoms, 36 k-points): 51 s (1 k-point for the optics, 45 empty bands) and 18 min (92 empty bands) on 4 vCPUs (AMD EPYC).", "Together these used 90 vCPU-minutes."]}}